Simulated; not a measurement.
{"formula": "La2Pd3AgSi4", "space_group": "P-4m2", "property": "electric field gradients and quadrupole couplings", "method": {"name": "r²SCAN", "program": "our DFT code", "known_error": "In our tests on 74 crystals, 83 quadrupole couplings of various elements lay typically 10% from the measured ones, and within 25% four times in five, though small ones can be far off."}, "notes": ["The gradients are for atoms at rest. Vzz is the tensor's principal value of largest size. A coupling is the size of eQVzz/h, for the isotope's tabulated quadrupole moment Q (Stone, IAEA, INDC(NDS)-0833, 2021). A site's number counts its element's sites in the structure's order."], "caution": "Some of these results are doubtful; see the notes after them.", "structure": {"cell": {"a": 4.3, "c": 10.105}, "sites": [["La", "2g", 0, 0.5, 0.2552], ["Pd", "1a", 0, 0, 0], ["Pd", "2g", 0, 0.5, 0.6167], ["Ag", "1b", 0.5, 0.5, 0], ["Si", "1c", 0.5, 0.5, 0.5], ["Si", "1d", 0, 0, 0.5], ["Si", "2g", 0, 0.5, 0.8619]], "relaxed_in": "r²SCAN", "starting_structure": "a guess, made by putting other elements into a known structure and scaling its cell"}, "values": {"sites": {"La": {"Vzz_1e21_V_per_m2": 4.04, "asymmetry": 0.38, "Vzz_axis": "along c (towards a neighbouring Pd)", "isotope": "139La", "quadrupole_coupling_size_MHz": 20.1, "highest_NQR_line_MHz": 4.25}, "Pd1": {"Vzz_1e21_V_per_m2": -1.7, "asymmetry": 0.0, "isotope": "105Pd", "quadrupole_coupling_size_MHz": 27.1, "highest_NQR_line_MHz": 8.14}, "Pd2": {"Vzz_1e21_V_per_m2": -0.91, "asymmetry": 0.11, "isotope": "105Pd", "quadrupole_coupling_size_MHz": 14.6, "highest_NQR_line_MHz": 4.37}, "Ag": {"Vzz_1e21_V_per_m2": -1.76, "asymmetry": 0.0}, "Si1": {"Vzz_1e21_V_per_m2": -3.71, "asymmetry": 0.0}, "Si2": {"Vzz_1e21_V_per_m2": -3.61, "asymmetry": 0.0}, "Si3": {"Vzz_1e21_V_per_m2": 0.87, "asymmetry": 0.17}}}, "ground_state": {"method": "r²SCAN", "program": "our DFT code", "energy_above_hull_meV_per_atom": 34, "magnetic_order": "none"}, "notes_on_the_results": {"notes": ["The gradient at Pd1 and Pd2 is what is left of large parts that cancel. In our repeats of gradients over 0.3 × 10²¹ V/m² that passed our other checks, our DFT code's and VASP's sizes differed by over a quarter at 3 of 36 sites of Pd and 12 of 55 of Pt.", "At Pd1, Pd2, Ag, Si1, Si2 and Si3, a coarser mesh of k-points may change the gradient by up to a quarter, or by 0.04 × 10²¹ V/m² where it is small."]}, "run_times": {"this_property": ["Our DFT code, r²SCAN single point with electric field gradients (10 atoms, 2,250 k-points): 27 s on 16 vCPUs (AMD EPYC).", "Our DFT code, r²SCAN single point with electric field gradients (10 atoms, 968 k-points): 32 s on 4 vCPUs (AMD EPYC).", "Together these used 9.3 vCPU-minutes."]}}